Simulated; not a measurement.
{"formula": "Hf3TaFe8", "space_group": "R3m", "property": "magnetic ground state among collinear orders", "method": {"name": "r²SCAN", "program": "dft", "known_error": "On metals of V to Ni other than oxides and halides in our tests, it told rightly whether a magnet has a net moment or is an antiferromagnet in 82 of 96, made strong magnets' net moments 14% too large on average, and gave moments to 13 of 22 that have no magnetic order. Its competing phases and elements may have used any of our builds. Put on one zero, their energies agreed within 0.13 meV per atom in nine of ten, but about one magnetic run in fifty ended in another state."}, "notes": ["The moments are spins alone, and a site's is that within a sphere whose radius is about 0.4 of its atom's shortest bond.", "A label such as Hf1 counts that element's sites, in the structure's order.", "The values with spin–orbit coupling rest on a further run, with no atom moved and the spins started along c. All the others leave it out.", "Moments that are too large can reverse the polarisation's sign, as they do in iron.", "r²SCAN puts the magnetic metals Cr, Fe and Co too low in energy beside many of their compounds, so one that has been made can seem unstable, most of all where that element is among its competing phases.", "In our tests r²SCAN made most magnetic metals' net moments too large, a few by over half. A weak moment can be several times too large, and even a large one may not be real.", "The magnetic orders were compared without spin–orbit coupling, which is strong on Ta, and can change which is lowest."], "caution": "Some of these results are doubtful; see the notes after them.", "values": {"magnetic_order": "ferrimagnetic", "kind_of_order_is_decided_in_this_method": true, "net_moment_μB_per_formula_unit": 14.77, "magnetisation_T": 1.01, "site_moments_μB": {"Hf1": -0.47, "Hf2": -0.55, "Hf3": -0.51, "Ta": -0.71, "Fe1": 2.43, "Fe2": 2.42, "Fe3": 2.43, "Fe4": 2.42}, "spin_polarisation_at_fermi_level_percent": -7, "with_spin_orbit": {"sizes_of_spin_moments_μB": {"Hf": 0.51, "Ta": 0.69, "Fe": 2.42}, "net_spin_moment_μB_per_formula_unit": 14.79}, "without_it_on_the_same_k_points": {"sizes_of_spin_moments_μB": {"Hf": 0.51, "Ta": 0.7, "Fe": 2.42}, "net_spin_moment_μB_per_formula_unit": 14.76}, "list_of_orders": [{"order": "parallel spins on Fe1, Fe2, Fe3 and Fe4 with Hf2, Hf3 and Ta opposed", "energy_meV_per_magnetic_atom": 0}, {"order": "spins opposed in none of the Fe1–Fe4 pairs at 2.45 Å, all of the Fe1–Fe3 pairs at 2.46 Å, none of the Fe2–Fe4 pairs at 2.48 Å and none of the Fe2–Fe3 pairs at 2.48 Å", "energy_meV_per_magnetic_atom": 57}, {"order": "spins opposed in all of the Fe1–Fe4 pairs at 2.45 Å, none of the Fe1–Fe3 pairs at 2.46 Å, none of the Fe2–Fe4 pairs at 2.48 Å and none of the Fe2–Fe3 pairs at 2.48 Å", "energy_meV_per_magnetic_atom": 57}]}, "structure": {"cell": {"a": 4.939, "c": 24.2}, "sites": [["Hf", "3a", 0, 0, 0], ["Hf", "3a", 0, 0, 0.1256], ["Hf", "3a", 0, 0, 0.5016], ["Ta", "3a", 0, 0, 0.6259], ["Fe", "3a", 0, 0, 0.3131], ["Fe", "3a", 0, 0, 0.8133], ["Fe", "9b", 0.1669, 0.8331, 0.3958], ["Fe", "9b", 0.1666, 0.8334, 0.8973]], "relaxed_in": "r²SCAN", "starting_structure": "a calculated one from the Alexandria database"}, "ground_state": {"method": "r²SCAN", "program": "dft", "energy_above_hull_meV_per_atom": 5}, "notes_on_the_results": {"notes": ["By their coarse meshes of k-points, the list's energies can be several meV off.", "The polarisation is averaged over about 0.1 eV, and is negative since it favours the minority spin.", "Learned potentials relaxed some other structures of this formula and put them higher, and DFT didn't calculate them, so one may still be lower.", "This is the lowest state found from 23 collinear starts. The list's distances and energies, per Fe, are from rougher runs with fewer k-points, on the structure relaxed from parallel spins. With the two compared states relaxed and with the full k-points, the best other state of short period whose large spins aren't parallel (spins opposed in all of the Fe1–Fe4 pairs at 2.45 Å, none of Fe1–Fe3 at 2.46 Å, all of Fe2–Fe4 at 2.48 Å and none of Fe2–Fe3 at 2.48 Å) lies 115 meV per Fe higher. An order that turns over less often, as with two layers up and two down, or unevenly, as with one spin in four, lies closer to parallel spins, at +55 meV per Fe with the full k-points, but isn't counted as the best other state. At least one more order whose period is longer than the shortest in its direction lies closer too, and isn't counted either. The list leaves out further states, from +75 up."]}}